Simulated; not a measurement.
{"formula": "BaYAuS3", "space_group": "Cmcm", "property": "orbital make-up of the electronic states", "method": {"name": "r²SCAN, with Löwdin's projections of the states", "program": "our DFT code", "known_error": "In our tests on 61 crystals, our DFT code and VASP agreed within 0.05 eV on a centre and 1 point on a share nine times in ten, but another choice of orbitals often changes a share by 10 to 60% of itself, and typically moves a centre by 0.1 eV, or by 0.3 for an early metal's d and 0.7 for a metal's p."}, "notes": ["Our DFT code projects the states on free atoms' orbitals, made orthogonal by Löwdin's method, and our own script averages over energy, so counts and shares are approximate.", "A shell's centre is the mean energy of the middle 80% of its filled states, over all its element's atoms, and its marks are the means around their 10% and 90% points. Its count includes its share of the bonds, so a formally empty shell has one too.", "Energies are from the valence-band top, and states are counted down to −12 eV, or −17 for Ba 5p, Y 4d and S 3p. A shell may have gaps between its marks, so its centre is a mean and needn't be a level. Weight in a distant band can pull a mark far out, and the centre too.", "The shares of the highest filled and the lowest empty state are means over any states that are degenerate with them. Those within 0.3 eV can differ, since a flatter band nearby can outweigh that state.", "The rest of the states lies in shells that aren't named, such as most elements' outer s, or in no orbital, as between the atoms. Most metals' empty p shells aren't projected on, so their neighbours' counts and shares take in part of that weight.", "The empty d shell of Ba is projected on for the shares, and not for the counts.", "The d shells of Ba and Y are wide enough to take in part of the neighbours' states, so their weight in the filled states can be too high.", "These states are calculated without spin–orbit coupling, which would split Au 5d and Ba 5p.", "The remaining notes are on the crystal's structure and ground state.", "The gap in r²SCAN is typically 20 to 30% too narrow, by our tests."], "values": {"filled_shells": {"Ba 5p": {"electrons_per_atom": 6.0, "centre_eV": -12.76, "lower_mark_eV": -13.6, "upper_mark_eV": -11.9}, "Y 4d": {"electrons_per_atom": 1.8, "centre_eV": null, "lower_mark_eV": null, "upper_mark_eV": -1.1}, "Au 5d": {"electrons_per_atom": 9.6, "centre_eV": -3.7, "lower_mark_eV": -4.9, "upper_mark_eV": -1.0}, "S 3p": {"electrons_per_atom": 5.0, "centre_eV": -2.58, "lower_mark_eV": -4.8, "upper_mark_eV": -0.7}}, "shares_within_0.3_eV_of_the_valence_band_top_percent": {"S 3p": 70, "Au 5d": 23, "Ba 5d": 3, "Y 4d": 1, "the rest": 2}, "shares_within_0.3_eV_of_the_conduction_band_bottom_percent": {"Y 4d": 48, "Ba 5d": 33, "S 3p": 7, "Au 5d": 4, "the rest": 8}, "shares_of_the_highest_filled_state_percent": {"S 3p": 75, "Au 5d": 21, "Ba 5d": 3, "the rest": 1}, "shares_of_the_lowest_empty_state_percent": {"Y 4d": 47, "Ba 5d": 33, "Au 5d": 6, "S 3p": 6, "the rest": 9}}, "structure": {"cell": {"a": 4.102, "b": 13.726, "c": 10.343}, "sites": [["Ba", "4c", 0, 0.2541, 0.25], ["Y", "4a", 0, 0, 0], ["Au", "4c", 0, 0.5402, 0.25], ["S", "4c", 0, 0.9249, 0.25], ["S", "8f", 0, 0.3651, 0.5483]], "relaxed_in": "r²SCAN", "starting_structure": "a calculated one from the Open Quantum Materials Database"}, "ground_state": {"method": "r²SCAN", "program": "our DFT code", "energy_above_hull_meV_per_atom": 72, "magnetic_order": "none"}, "notes_on_the_results": {"notes": ["Part of Y 4d lies far down, among the s bands, which pull its lower mark down to −11.7 eV, and can pull its centre too, which comes out at −3.64 eV, so neither is given as a value.", "The highest energy at which Ba 5p holds most of the states is −12.55 eV, with no empty range between that and the next filled states."]}, "run_times": {"this_property": ["Our DFT code, r²SCAN single point with density of states, 2 runs (12 atoms, 147 k-points, 1,176-point k-mesh for the density of states): 29 to 31 s each on 16 vCPUs (AMD EPYC).", "Of these, the runs added for the analysis of the shells (methods run: r²SCAN) used 7.7 vCPU-minutes.", "Of these, the runs added for the analysis of the band edges (methods run: r²SCAN) used 8.3 vCPU-minutes.", "A calculation may also rest on runs that weren't added for it."]}}